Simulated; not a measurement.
{"material": "Two layers of WSi₂N₄, antiparallel", "series": ["One layer on WSi₂N₄, antiparallel, on a common lattice: the upper layer changes", "WSi₂N₄ on one layer, antiparallel, on a common lattice: the lower layer changes", "Bilayers of one compound, of MoSi₂N₄'s type, with a centre of inversion: the compound changes"], "method": "Plane-wave PAW DFT in VASP, with static nuclei and a dipole correction, for a free-standing stack. It's relaxed in r²SCAN+rVV10 at 550 eV and 15×15 k-points, and again in each of rev-vdW-DF2, optB86b-vdW and LDA, on that method's own lattice. The lattice is the lone layer's. HSE06-D3(BJ) gives single points on the r²SCAN+rVV10 structures, at 450 eV and 6×6 k-points. Levels are generalised Kohn–Sham ones, on the mesh and the lines of symmetry, or for HSE06 on its mesh and at the main method's edges and valleys. Spin–orbit coupling is left out unless it's named, and starts with spin were tried in r²SCAN+rVV10. Each layer's type of structure is assumed, and it may never have been made in that form. The whole upper layer is shifted along the cell's long diagonal, and at each shift only its mean place in the plane is held. Each stacking keeps its symmetry, which in the hollows is threefold. Barriers and stresses are read from a Fourier series through those energies and slopes. Real bilayers switch by moving their walls, so the barrier gives no coercive field. The FFT grids are set by hand, so that compared runs share them, and VASP warns wherever one is under its accurate size.", "definitions": "In the eclipsed stacking the facing anions lie over each other, and the hollow ones are a third and two thirds of the cell's long diagonal from it. A stacking's letters are its planes' sites from the bottom, with capitals for the anions and a space between layers. Two layers are parallel if the sites run the same way from the first plane of each to its second. The binding energy is against the layers alone on the same lattice, per area of one interface, and a spacing is between the facing planes of atoms.", "known_errors": ["Against measurements, r²SCAN+rVV10's mean absolute error, as a share of their mean, is 16% for the steps of BN's and four dichalcogenides' parallel stacks of 2 to 6 layers (chiefly Wang et al., arXiv:2108.07659, and Cao et al., arXiv:2407.20303; 14 values, mostly too low; 18% in changes between like cases, with 13 of 16 the right way; mark met); 2.8% for a BN bilayer's steps up to 1.7 GPa (arXiv:2609.30491; 5 values, mostly too high; 13% in changes between like cases, with 10 of 10 the right way; mark met); 6% for the splittings at K between the layers of WSe₂ (2 values; 36% in changes between like cases, with 1 of 1 the right way; mark met); 7% for bilayers' shear modes (10 values, mostly too low; 29% in changes between like cases, with 4 of 4 the right way; mark met); 6% for their breathing modes (7 values, mostly too low; 48% in changes between like cases, with 5 of 5 the right way; mark met); 51% for a shear wall's width in WS₂ (Weston et al., arXiv:1911.12664, who don't define it; 1 value, too high; mark missed); 0.3% for hexagonal layers' lattice constants, against their bulk crystals' (11 values, mostly too high; 2.2% in changes between like cases, with 53 of 53 the right way; mark met); 1.6% for the distances between layers' middles, against their bulk crystals' (13 values, mostly too high; 3.4% in changes between like cases, with 67 of 67 the right way; mark met). The marks are our own, and were set beforehand.", "Barriers and binding energies weren't checked against measurements. In an early sample of these bilayers, the bridge's energy differs from the RPA's by 6% (40 cases, and 30% at worst) in r²SCAN+rVV10, and by 77% (40 cases, mostly above, and 124% at worst) in HSE06-D3(BJ). Neither the RPA nor HSE06-D3(BJ) has its own spacings, on which that energy depends steeply.", "The LDA has no long-range dispersion. Its binding energies in an early sample of bilayers differ from r²SCAN+rVV10's by 34% (144 cases, mostly below, and 50% at worst).", "In an early sample, Quantum ESPRESSO differs from VASP by 7% (47 cases, mostly below, and at worst −9.9 against +1.9 mV) in the step, and 11% (56 cases, mostly below, and 18% at worst) in the bridge's energy. Each such percentage is the sum of the differences' sizes over the sum of the values'. A later case can differ by more than the sample's worst.", "A Janus layer's own step differs between the codes through Quantum ESPRESSO's potentials, which were made for PBE. In one MoSSe layer its step is 11% under VASP's with PseudoDojo's and 5% over with SG15's, while harder potentials move VASP's by under 2%.", "Band edges and gaps weren't checked against measurements. These methods' gaps, HSE06's included, are usually under a free layer's quasiparticle gap."], "layers_from_the_bottom": [{"layer": "WSi₂N₄", "structure": "of MoSi₂N₄'s type", "r²SCAN+rVV10": {"own_lattice_constant_A": 2.895, "strain_percent": 0.0, "size_of_its_own_step_V": 0.0}}], "symmetry": "The pair has a centre of inversion at every shift, so no stacking has a dipole, and it isn't a sliding ferroelectric.", "lattice_constant_A": {"r²SCAN+rVV10": 2.895, "rev-vdW-DF2": 2.909, "optB86b-vdW": 2.908, "LDA": 2.885}, "binding_energy_in_the_lower_hollow_meV_per_A2": {"r²SCAN+rVV10": 29.88, "LDA": 12.56}, "stackings": {"first hollow": {"sites": "AbBcBbA BaAcAaB", "spacing_A": {"r²SCAN+rVV10": 2.897, "rev-vdW-DF2": 2.893, "optB86b-vdW": 2.885, "LDA": 2.85}, "upward_force_left_on_the_upper_layer_eV_per_A_per_cell": {"HSE06-D3(BJ)": -0.094}, "shear_mode_of_rigid_layers_per_cm": {"r²SCAN+rVV10": 21.0, "rev-vdW-DF2": 20.4, "optB86b-vdW": 20.6, "LDA": 21.3}, "breathing_mode_of_rigid_layers_per_cm": {"r²SCAN+rVV10": 30.1, "rev-vdW-DF2": 28.7, "optB86b-vdW": 29.0, "LDA": 26.6}, "gap_eV": {"r²SCAN+rVV10": 2.211, "rev-vdW-DF2": 2.03, "rev-vdW-DF2 with spin–orbit coupling": 2.002, "optB86b-vdW": 2.033, "LDA": 2.013, "HSE06": 2.689}, "valence_and_conduction_edges_against_the_vacuum_above_eV": {"r²SCAN+rVV10": [-5.17, -2.96], "rev-vdW-DF2": [-5.306, -3.276], "rev-vdW-DF2 with spin–orbit coupling": [-5.321, -3.319], "optB86b-vdW": [-5.266, -3.233], "LDA": [-5.292, -3.279], "HSE06": [-5.514, -2.824]}, "their_places": {"r²SCAN+rVV10": ["Γ, with 50% and 50% on the layers from the bottom", "K, with 50% and 50% on the layers from the bottom"], "rev-vdW-DF2 with spin–orbit coupling": ["Γ, with 50% and 50% on the layers from the bottom", "K, with 50% and 50% on the layers from the bottom"], "HSE06": ["Γ, with 50% and 50% on the layers from the bottom", "K, with 50% and 50% on the layers from the bottom"]}}, "second hollow": {"sites": "AbBcBbA CbBaBbC", "energy_over_the_first_hollow_meV_per_cell": {"r²SCAN+rVV10": 40.43, "rev-vdW-DF2": 39.14, "optB86b-vdW": 38.99, "LDA": 40.28, "HSE06-D3(BJ)": 61.64}, "spacing_A": {"r²SCAN+rVV10": 3.125, "rev-vdW-DF2": 3.125, "optB86b-vdW": 3.115, "LDA": 3.187}, "upward_force_left_on_the_upper_layer_eV_per_A_per_cell": {"HSE06-D3(BJ)": -0.066}, "shear_mode_of_rigid_layers_per_cm": {"r²SCAN+rVV10": 8.2, "rev-vdW-DF2": 7.7, "optB86b-vdW": 7.9, "LDA": 5.6}, "breathing_mode_of_rigid_layers_per_cm": {"r²SCAN+rVV10": 26.2, "rev-vdW-DF2": 25.4, "optB86b-vdW": 25.8, "LDA": 19.6}, "gap_eV": {"r²SCAN+rVV10": 2.227, "rev-vdW-DF2": 2.046, "rev-vdW-DF2 with spin–orbit coupling": 2.018, "optB86b-vdW": 2.05, "LDA": 1.977, "HSE06": 2.705}, "valence_and_conduction_edges_against_the_vacuum_above_eV": {"r²SCAN+rVV10": [-5.187, -2.96], "rev-vdW-DF2": [-5.321, -3.276], "rev-vdW-DF2 with spin–orbit coupling": [-5.337, -3.319], "optB86b-vdW": [-5.282, -3.233], "LDA": [-5.313, -3.336], "HSE06": [-5.53, -2.824]}, "their_places": {"r²SCAN+rVV10": ["Γ, with 50% and 50% on the layers from the bottom", "K, with 50% and 50% on the layers from the bottom"], "rev-vdW-DF2 with spin–orbit coupling": ["Γ, with 50% and 50% on the layers from the bottom", "K, with 50% and 50% on the layers from the bottom"], "HSE06": ["Γ, with 50% and 50% on the layers from the bottom", "K, with 50% and 50% on the layers from the bottom"]}}, "bridge": {"sites": "midway between the hollows", "energy_over_the_first_hollow_meV_per_cell": {"r²SCAN+rVV10": 33.81, "LDA": 32.62, "HSE06-D3(BJ)": 49.73}, "spacing_A": {"r²SCAN+rVV10": 3.084, "LDA": 3.117}, "upward_force_left_on_the_upper_layer_eV_per_A_per_cell": {"HSE06-D3(BJ)": -0.076}}, "eclipsed": {"sites": "AbBcBbA AcCbCcA", "energy_over_the_first_hollow_meV_per_cell": {"r²SCAN+rVV10": 81.57, "rev-vdW-DF2": 74.42, "optB86b-vdW": 75.76, "LDA": 61.97, "HSE06-D3(BJ)": 118.96}, "spacing_A": {"r²SCAN+rVV10": 3.479, "rev-vdW-DF2": 3.464, "optB86b-vdW": 3.451, "LDA": 3.604}, "upward_force_left_on_the_upper_layer_eV_per_A_per_cell": {"HSE06-D3(BJ)": -0.068}}}, "sliding_between_the_hollows": {"methods_agree_on_the_lower_hollow": "yes", "barrier_from_the_lower_hollow_meV_per_cell": {"r²SCAN+rVV10": 41.13, "LDA": 40.48}, "barrier_from_the_lower_hollow_meV_per_A2": {"r²SCAN+rVV10": 5.666, "LDA": 5.617}, "barrier_from_the_higher_hollow_meV_per_cell": {"r²SCAN+rVV10": 0.7, "LDA": 0.21}, "largest_shear_stress_out_of_the_lower_hollow_MPa": {"r²SCAN+rVV10": 1192.0, "rev-vdW-DF2": 1118.0, "optB86b-vdW": 1124.0, "LDA": 1179.0}}, "r²SCAN+rVV10_along_the_long_diagonal": {"shift_from_the_eclipsed_stacking_A": [0.0, 0.836, 1.672, 2.089, 2.507, 2.925, 3.343, 4.179], "energy_meV_per_cell": [81.57, 52.9, 0.0, 14.29, 33.81, 40.97, 40.43, 60.94], "spacing_A": [3.479, 3.223, 2.897, 2.972, 3.084, 3.13, 3.125, 3.282]}, "r²SCAN+rVV10_structure_in_the_first_hollow": {"cell_A": [[2.5073, -1.4476, 0.0], [2.5073, 1.4476, 0.0], [0.0, 0.0, 32.0]], "fractional_positions": {"N": "0.0000 0.0000 0.2373; 0.3333 0.3333 0.3069; 0.3333 0.3333 0.3853; 0.0000 0.0000 0.4547; 0.3333 0.3333 0.5453; 0.0000 0.0000 0.6147; 0.0000 0.0000 0.6931; 0.3333 0.3333 0.7627", "Si": "0.3333 0.3333 0.2527; 0.3333 0.3333 0.4395; 0.0000 0.0000 0.5605; 0.0000 0.0000 0.7473", "W": "0.6667 0.6667 0.3461; 0.6667 0.6667 0.6539"}}, "run_times": ["r²SCAN+rVV10 relaxation in VASP, 6 runs (7 to 14 atoms): 114 to 818 s each on 16 vCPUs (AMD EPYC).", "r²SCAN+rVV10 relaxation in VASP, 6 runs (14 atoms): 876 to 1,297 s each on 32 vCPUs (AMD EPYC, Intel Xeon).", "r²SCAN+rVV10 single point and bands in VASP, 2 runs (14 atoms): 279 to 372 s each on 32 vCPUs (AMD EPYC, Intel Xeon).", "r²SCAN+rVV10 single points in VASP, 2 runs (14 atoms): 1,250 to 1,260 s each on 16 vCPUs (AMD EPYC).", "rev-vdW-DF2 relaxation in VASP, 2 runs (7 atoms): 73 to 322 s each on 8 vCPUs (AMD EPYC).", "rev-vdW-DF2 relaxation in VASP, 8 runs (14 atoms): 373 to 1,026 s each on 16 vCPUs (AMD EPYC, Intel Xeon).", "rev-vdW-DF2 single point and bands in VASP, 2 runs (14 atoms): 116 to 118 s each on 32 vCPUs (AMD EPYC, Intel Xeon).", "rev-vdW-DF2 single point and bands with spin–orbit coupling in VASP, 2 runs (14 atoms): 541 to 901 s each on 32 vCPUs (AMD EPYC).", "rev-vdW-DF2 single points in VASP, 2 runs (14 atoms): 1,154 to 1,164 s each on 16 vCPUs (Intel Xeon).", "optB86b-vdW relaxation in VASP, 2 runs (7 atoms): 78 to 283 s each on 8 vCPUs (AMD EPYC).", "optB86b-vdW relaxation in VASP, 8 runs (14 atoms): 354 to 897 s each on 16 vCPUs (AMD EPYC, Intel Xeon).", "optB86b-vdW single point and bands in VASP, 2 runs (14 atoms): 113 to 173 s each on 32 vCPUs (AMD EPYC).", "optB86b-vdW single points in VASP, 2 runs (14 atoms): 406 to 692 s each on 16 vCPUs (AMD EPYC).", "LDA relaxation in VASP, 2 runs (7 atoms): 40 to 152 s each on 8 vCPUs (AMD EPYC, Intel Xeon).", "LDA relaxation in VASP, 8 runs (14 atoms): 350 to 852 s each on 16 vCPUs (AMD EPYC, Intel Xeon).", "LDA single point and bands in VASP, 2 runs (14 atoms): 140 to 165 s each on 32 vCPUs (AMD EPYC).", "LDA single points in VASP, 2 runs (14 atoms): 572 to 592 s each on 16 vCPUs (AMD EPYC).", "HSE06-D3(BJ) single point in VASP, 4 runs (14 atoms): 566 to 1,586 s each on 32 vCPUs (AMD EPYC, Intel Xeon).", "r²SCAN+rVV10 single points with spin in VASP, 2 runs (14 atoms): 1,323 to 1,368 s each on 16 vCPUs (AMD EPYC).", "r²SCAN+rVV10 single points of the layers, together and alone, in VASP, 2 runs (14 atoms): 442 to 484 s each on 16 vCPUs (AMD EPYC, Intel Xeon)."]}